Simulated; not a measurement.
{"series": "Capture at the levels of Bi_Si–Pt_Si in silicon", "what_changes": "the charge", "about": "These values are gathered from the members' own records, and the series may have further members that aren't given here. A pair of members is compared in the methods that have both. The methods disagree on it if two put it in opposite orders, each by more than any stated margin, and it's otherwise too close to tell if one is within that margin. Signs are counted likewise. A percentage is null where the mean size is within the margin. Agreement between methods doesn't show that they're right.", "quantities": [{"quantity": "the level above the valence band, in eV", "methods_and_checks": ["DFT, in supercells of 120 to 224 sites, with the screened hybrid HSE06, r²SCAN with 1/ε∞ of exact exchange (DD-r²SCAN), the middle-range hybrid HISS and plain r²SCAN. Each has its own band edges and its own curves, along the line between the two charges' minima. A small v is a vacancy. HSE06's levels passed their lab check, missing 55 measured ones, mostly in Si, Ge and GaN, by 0.13 eV on average (10% of the gap), while HISS's and r²SCAN's failed it. HSE06's differences within a host missed by 0.14 eV, nearly their own mean size, its only three in oxides were about 0.4 eV too shallow, and no gate oxide or silicon nitride was checked."], "members": [{"member": "(+1/0)", "note": "Its own record has further notes.", "HSE06": 0.52, "DD-r²SCAN": 0.49, "HISS": 0.66, "r²SCAN": 0.33}, {"member": "(0/-1)", "note": "Its own record has further notes.", "HSE06": 0.87, "DD-r²SCAN": 0.88, "HISS": 1.06, "r²SCAN": 0.67}], "agreement": {"margin": 0.03, "all methods": {"on_each_member's_sign": {"agree": 2, "disagree": 0}, "on_each_pair's_order": {"disagree": 0}}, "DD-r²SCAN against HSE06": {"on_each_member's_sign": {"agree": 2, "disagree": 0}, "on_each_pair's_order": {"disagree": 0}, "mean_difference": -0.01, "mean_absolute_difference_as_percent_of_the_mean_size": 2.9, "mean_absolute_difference_in_changes_between_members_as_percent_of_their_mean_size": 11.4}, "HISS against HSE06": {"on_each_member's_sign": {"agree": 2, "disagree": 0}, "on_each_pair's_order": {"disagree": 0}, "mean_difference": 0.165, "mean_absolute_difference_as_percent_of_the_mean_size": 23.7, "mean_absolute_difference_in_changes_between_members_as_percent_of_their_mean_size": 14.3}, "r²SCAN against HSE06": {"on_each_member's_sign": {"agree": 2, "disagree": 0}, "on_each_pair's_order": {"disagree": 0}, "mean_difference": -0.195, "mean_absolute_difference_as_percent_of_the_mean_size": 28.1, "mean_absolute_difference_in_changes_between_members_as_percent_of_their_mean_size": 2.9}}}, {"quantity": "the mean of the two charges' relaxation energies, in eV", "methods_and_checks": ["DFT, in supercells of 120 to 224 sites, with the screened hybrid HSE06, r²SCAN with 1/ε∞ of exact exchange (DD-r²SCAN), the middle-range hybrid HISS and plain r²SCAN. Each has its own band edges and its own curves, along the line between the two charges' minima. A small v is a vacancy. These missed their lab check: 20 in HSE06, mostly in GaN, were too large by 0.17 eV on average (53% of their mean), as an offset and not a factor, though changes within a host were good to 28%."], "members": [{"member": "(+1/0)", "note": "Its own record has further notes. r²SCAN's rests on an extended curve.", "HSE06": 0.2, "DD-r²SCAN": 0.19, "HISS": 0.24}, {"member": "(0/-1)", "note": "Its own record has further notes.", "HSE06": 0.08, "DD-r²SCAN": 0.07, "HISS": 0.09, "r²SCAN": 0.06}]}, {"quantity": "the classical barrier to capturing an electron, in eV, where the level is in the gap and the curves give one under 2.5", "methods_and_checks": ["DFT, in supercells of 120 to 224 sites, with the screened hybrid HSE06, r²SCAN with 1/ε∞ of exact exchange (DD-r²SCAN), the middle-range hybrid HISS and plain r²SCAN. Each has its own band edges and its own curves, along the line between the two charges' minima. A small v is a vacancy. These missed their lab check: half of 16 in HSE06 were 0.12 to 2.3 eV where the measured activation energy is under 0.09, so a high one doesn't show that the real capture is slow."], "members": [{"member": "(+1/0)", "note": "Its own record has further notes. HSE06's and r²SCAN's rest on an extended curve."}, {"member": "(0/-1)", "note": "Its own record has further notes. HSE06's, DD-r²SCAN's and HISS's rest on an extended curve.", "r²SCAN": 0.01}]}, {"quantity": "the classical barrier to capturing a hole, in eV, where the level is in the gap and the curves give one under 2.5", "methods_and_checks": ["DFT, in supercells of 120 to 224 sites, with the screened hybrid HSE06, r²SCAN with 1/ε∞ of exact exchange (DD-r²SCAN), the middle-range hybrid HISS and plain r²SCAN. Each has its own band edges and its own curves, along the line between the two charges' minima. A small v is a vacancy. These missed their lab check: half of 16 in HSE06 were 0.12 to 2.3 eV where the measured activation energy is under 0.09, so a high one doesn't show that the real capture is slow."], "members": [{"member": "(+1/0)", "note": "Its own record has further notes. HSE06's rests on an extended curve.", "HSE06": 0.03}, {"member": "(0/-1)", "note": "Its own record has further notes. HSE06's, DD-r²SCAN's, HISS's and r²SCAN's rest on an extended curve."}]}]}